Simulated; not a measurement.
{"formula": "Sr6TeSe2S3", "space_group": "C2/m", "property": "Seebeck coefficient against doping and temperature", "of": {"carriers": "electrons"}, "method": {"name": "Boltzmann equation at a constant relaxation time, on HSE06's bands with spin–orbit coupling, as our own script fitted them to its levels and r²SCAN's", "program": "The DFT code and BoltzTraP2 26.3.1", "known_error": "In our only tests with gaps over 1 eV in r²SCAN, on three oxides and TiCoSb, whose gaps reach 2.2 eV, it fell short of all 14 measured coefficients, typically by a third. Our checks add no k-points between the lines that a note describes, so a value can occasionally be off by several times what they show, above all where many bands cross near an edge, as in a supercell."}, "notes": ["Each mass is that of one parabolic band with as many electrons and the same conductivity or Seebeck coefficient.", "The values without an axis are for grains of all orientations side by side. In so low a symmetry the axes are the conductivity's principal ones, which are found anew at each doping and temperature.", "While one sign of carrier conducts, the coefficient depends on how the relaxation time changes with energy, and not on its length. The second set of values has scattering in proportion to the density of states, which in doped crystals missed measurements by more, nearly always falling short, and sometimes had the wrong sign.", "The highest power factor is sought among the dopings of 10¹⁷ to 10²¹ per cm³ that give the coefficient the carriers' own sign, and leave the Fermi level within 0.5 eV of the gap.", "Doping only moves the Fermi level in the static crystal's bands, which is crude at 10²¹ per cm³. Phonon drag and polarons are left out, and whether the crystal can be so doped or so heated isn't calculated.", "The remaining notes are on the crystal's structure and ground state.", "The gap in r²SCAN+rVV10 is typically 20 to 30% too narrow, by our tests.", "With spin–orbit coupling a gap in r²SCAN+rVV10 is usually too narrow, so it needn't be nearer the real one than the gap without."], "structure": {"cell": {"a": 19.126, "b": 4.38, "c": 8.785, "beta": 103.4}, "sites": [["Sr", "4i", 0.1659, 0, 0.5874], ["Sr", "4i", 0.1728, 0, 0.0819], ["Sr", "4i", 0.4981, 0, 0.2666], ["Te", "2a", 0, 0, 0], ["Se", "4i", 0.3329, 0, 0.6651], ["S", "2c", 0, 0, 0.5], ["S", "4i", 0.3334, 0, 0.1686]], "relaxed_in": "r²SCAN+rVV10", "starting_structure": "a calculated one from the Alexandria database"}, "values": {"net_doping_per_cm3": [1e+18, 1e+19, 1e+20, 1e+21], "seebeck_coefficient_microvolt_per_K": {"300 K": [-488, -292, -119, -26], "600 K": [-578, -381, -193, -56], "900 K": [-631, -433, -240, -83]}, "seebeck_coefficient_with_scattering_by_density_of_states_microvolt_per_K": {"300 K": [-442, -248, -86, -14], "600 K": [-531, -335, -152, -32], "900 K": [-583, -386, -196, -51]}, "seebeck_coefficient_by_axis_microvolt_per_K": {"best conducting": {"300 K": [-486, -291, -119, -29], "600 K": [-578, -380, -192, -59], "900 K": [-632, -434, -241, -86]}, "second": {"300 K": [-487, -292, -119, -30], "600 K": [-578, -381, -193, -58], "900 K": [-632, -434, -241, -83]}, "third": {"300 K": [-490, -293, -119, -17], "600 K": [-579, -382, -193, -49], "900 K": [-629, -431, -237, -79]}}, "conductivity_over_relaxation_time_1e18_per_ohm_m_s": {"300 K": [0.072, 0.72, 7.1, 62], "600 K": [0.07, 0.7, 6.9, 62], "900 K": [0.068, 0.68, 6.8, 61]}, "conductivity_over_relaxation_time_by_axis_1e18_per_ohm_m_s": {"best conducting": {"300 K": [0.074, 0.74, 7.2, 65], "600 K": [0.071, 0.71, 7.0, 65], "900 K": [0.07, 0.7, 6.9, 64]}, "second": {"300 K": [0.072, 0.72, 7.1, 65], "600 K": [0.07, 0.7, 6.9, 64], "900 K": [0.069, 0.69, 6.8, 63]}, "third": {"300 K": [0.07, 0.7, 6.9, 57], "600 K": [0.069, 0.69, 6.8, 57], "900 K": [0.067, 0.67, 6.6, 57]}}, "fermi_level_above_the_conduction_band_bottom_eV": {"300 K": [-0.08, -0.02, 0.08, 0.36], "600 K": [-0.22, -0.09, 0.05, 0.35], "900 K": [-0.37, -0.19, 0.0, 0.34]}, "conductivity_mass_in_electron_masses": {"300 K": [0.39, 0.39, 0.4, 0.45], "600 K": [0.4, 0.4, 0.41, 0.45], "900 K": [0.41, 0.41, 0.42, 0.46]}, "seebeck_mass_in_electron_masses": {"300 K": [0.96, 0.96, 0.96, 0.86], "600 K": [0.97, 0.97, 0.97, 0.94], "900 K": [0.96, 0.97, 0.97, 0.96]}, "highest_power_factor_over_relaxation_time_1e10_W_per_m_K2_s": {"300 K": 10, "600 K": 28, "900 K": 48}, "doping_at_that_power_factor_per_cm3": {"300 K": 9e+19, "600 K": 2e+20, "900 K": 4e+20}, "seebeck_coefficient_at_that_power_factor_microvolt_per_K": {"300 K": -129, "600 K": -135, "900 K": -144}, "gap_of_these_bands_eV": 2.58}, "ground_state": {"method": "r²SCAN+rVV10", "program": "dft", "energy_above_hull_meV_per_atom": 27, "magnetic_order": "none"}, "notes_on_the_results": {"notes": ["The bands are r²SCAN's, corrected by a fit to HSE06's own levels at 36 k-points. Near the edges the fit misses a point that is left out of it by about 2 meV, on average.", "The bands have a gap of 2.58 eV, against a gap of 2.18 eV in r²SCAN with spin–orbit coupling.", "Within 0.3 eV of their bottom, the conduction bands have minima at the zone-boundary point k = (1, 0, 0) (one valley) and at the zone-boundary point k = (0.5, 0.5, 0) (2 valleys). Here k is in the reciprocal axes of the conventional cell. Valleys with a barrier of under 15 meV between them count as one. Where two bands cross, the interpolation can make the crossing look like a valley.", "The sums count the calculated bands' states within 1.2 eV of the band edges, with BoltzTraP2's limit on the Fermi function's argument (fd._FD_XMAX) set to 60. For the second set, our script finds the mean squared velocity at each energy in bins of 0.005 meV, on up to eight randomly shifted k-meshes.", "BoltzTraP2 interpolated the bands from 1,451 k-points that symmetry leaves distinct, and misses further points near the edges by about 1 meV. The crystal's lattice planes lie up to 9.3 Å apart, so each k-point near a band edge was put on a line of 16 across the zone, at right angles to those planes. As a check, the sums were repeated with lines of half as many, and with a Fourier series that is smoother from one line to the next, each time with other random shifts. That changes the given tables of Seebeck coefficients and conductivities by 4% or less, with a coefficient's size taken as at least 86 μV/K and at most 500."]}, "run_times": {"this_property": ["r²SCAN single point, 2 runs (12 atoms): 12 s (36 k-points) and 26 s (120 k-points) on 4 vCPUs (AMD EPYC).", "r²SCAN single point with band energies (12 atoms, 36 k-points, bands at 64 k-points): 11 s on 16 vCPUs (AMD EPYC).", "r²SCAN single point with band energies (12 atoms, 36 k-points, bands at 32 k-points): 22 s on 4 vCPUs (AMD EPYC).", "r²SCAN+SOC single point with band energies, 8 runs (12 atoms, 36 k-points): from 9 s (bands at 6 k-points) to 76 s (bands at 110 k-points) on 16 vCPUs, summing to 5.1 min.", "Gaussian-process model of a hybrid's correction to the bands, 3 runs: 1 to 2 s each on 4 vCPUs (Intel Xeon), summing to 4 s.", "HSE06+SOC single point with band energies, 2 runs (12 atoms, 15 k-points, light settings): 60 s (bands at 12 k-points) and 3.9 min (bands at 18 k-points) on 16 vCPUs.", "r²SCAN+SOC single point with band energies, 10 runs (12 atoms, 36 k-points): from 82 s (bands at 108 k-points) to 5.6 min (bands at 107 k-points) on 16 vCPUs (Intel Xeon), summing to 24 min.", "BoltzTraP2, band interpolation and Boltzmann transport, 3 runs (12 atoms, 9 bands): from 14 s (732 irreducible k-points) to 25 s (1,451 irreducible k-points) on 4 vCPUs (AMD EPYC), summing to 58 s.", "BoltzTraP2, band interpolation and search for valleys (12 atoms, 9 bands, 381 irreducible k-points): 4 s on 4 vCPUs (AMD EPYC).", "Together these used 9.2 vCPU-hours."]}}